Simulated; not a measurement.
{"formula": "Rb2NaAmF6", "space_group": "I4/m", "property": "refractive index and optical absorption", "method": {"name": "r²SCAN by independent particles, moved to HSE06's gap, without excitons, local fields, phonons or spin–orbit coupling", "program": "dft", "known_error": "We have no test on magnets, and in our tests on 54 other crystals with direct gaps over 1.2 eV, it missed the refractive index measured below the gap by 3% on average."}, "notes": ["Spin–orbit coupling, which is left out, splits a partly filled f shell, and may change the gap and this spectrum markedly.", "The onsets share the error of HSE06's gap. We have no test on such magnets, and in our tests on four magnetic dioxides of actinides HSE06 missed the measured gap by 0.3 eV on average.", "Coordinates of k are in the reciprocal axes of the conventional cell.", "The remaining notes are on the crystal's structure and ground state.", "Nearly all the compounds of Am from which the hull is built are copies of like elements' compounds, so a missing competing phase is likelier than usual.", "A partly filled 5f shell has several states in r²SCAN, and a calculation can end in one that is up to 0.1 eV per atom above the lowest, with another gap and another ranking of the magnetic orders. In our tests against measurement, r²SCAN bound trivalent americium too weakly, by about 0.8 eV for each Am atom, and tetravalent by 0.4. So it can make americium divalent where it really isn't.", "The ground state's moments on americium are the spins alone, without the orbital moments that spin–orbit coupling brings. In trivalent americium, the usual kind, the orbital moment cancels the spin, so americium may really have no moment.", "r²SCAN puts the filled 5f levels of americium too high and the empty ones too low, so the real gap may be much wider than r²SCAN's, as it was by 1.5 to 2 eV in our tests of three dioxides.", "With spin–orbit coupling a gap in r²SCAN is usually too narrow, so it needn't be nearer the real one than the gap without.", "r²SCAN can choose the wrong magnetic order, or give one to a crystal that really has none."], "caution": "Some of these results are doubtful; see the notes after them.", "values": {"refractive_index_at_long_wavelengths": 1.45, "electronic_permittivity": 2.1, "refractive_index_at_589_nm": 1.46, "refractive_index_at_589_nm_by_polarisation": {"across c": 1.46, "along c": 1.45}, "birefringence_at_long_wavelengths": 0.004, "birefringence_at_589_nm": 0.004, "abbe_number": 91, "onset_of_direct_absorption_at_1_per_μm_eV": 7.61, "onset_above_band_gap_eV": 4.0, "onset_of_direct_absorption_at_10_per_μm_eV": 7.7, "direct_absorption_at_589_nm_per_μm": 0, "efficiency_of_an_ideal_solar_cell_0.5_μm_thick_by_direct_absorption_percent": 0.1}, "structure": {"cell": {"a": 6.28, "c": 9.194}, "sites": [["Rb", "4d", 0, 0.5, 0.25], ["Na", "2a", 0, 0, 0], ["Am", "2b", 0, 0, 0.5], ["F", "4e", 0, 0, 0.2498], ["F", "8h", 0.1991, 0.3035, 0]], "relaxed_in": "r²SCAN", "starting_structure": "a guess, made by putting other elements into another crystal's structure, with its cell estimated from like compounds, by learned potentials and a fit to DFT's volumes"}, "ground_state": {"method": "r²SCAN", "program": "dft", "energy_above_hull_meV_per_atom": 46, "magnetic_order": "ferromagnetic", "kind_of_order_is_decided_in_this_method": false}, "notes_on_the_results": {"notes": ["Every transition is moved up by 2.83 eV, which makes the least direct gap 3.62 eV, as in HSE06. That is also its band gap, to within 0.02 eV.", "The transition across r²SCAN's least direct gap, at a point near k = (0.15, 0.44, 0), is forbidden or nearly so: its Kane energy 2|p|²/m is under 0.01 eV. No transition at that point up to 3.0 eV higher has a mean Kane energy of 1 eV.", "Direct absorption that is under 1 per μm, but can still matter in a thick piece, begins at the least direct gap of 3.62 eV.", "Some polarisation reaches 1 per μm at 3.90 eV, but from 3.95 to 7.57 eV none does, and only at 7.79 eV do they all. By axis, it is first reached at 7.65 eV across c and 3.90 eV along c. In between, the strongest absorption falls back to 0.00 per μm, at 4.33 eV.", "Up to 11 eV, the mean ε₂, smoothed by 0.1 eV, has peaks of 1.0 at 8.1 eV, 0.64 at 8.7 eV and 0.54 at 9.4 eV.", "The shift exceeds the gap that it corrects, so the strength of the absorption near the edge is uncertain. Where that absorption is strong, the index is uncertain too, even at long wavelengths. In a magnet one shift for all transitions is crude, and those within an ion's own shell, which colour many such crystals, are missing. Its magnetic order, with its orbitals, has less symmetry than the given structure, and so adds to any difference between polarisations. Domains, or warmth, would average that part out. With Am, spin–orbit coupling could lower the edge by anything from almost nothing to about 1.2 eV, and no value from this spectrum is corrected for that. If p, d or f levels of Am form a band edge, spin–orbit coupling mixes them, which can brighten a weak or forbidden transition, though not one that parity forbids, and can shrink the spread between polarisations. r²SCAN misplaces the f levels of Am, so the transitions from or to them are unreliable.", "A weaker band lies below the main absorption, and the onset at 1 per μm may be either's.", "The remaining notes are on the crystal's structure and ground state.", "The magnetic order is undecided, since the lowest states are too close to rank with confidence.", "A distortion to a lower symmetry strains the crystal by up to 1.3% and shifts atoms by up to 0.03 Å, which is averaged out in the structure that is given."]}, "run_times": {"this_property": ["HSE06 single point with band energies, 2 runs (10 atoms, 48 k-points, bands at 5 k-points, spin-polarised): 2.3 to 4.0 min each on 16 vCPUs (Intel Xeon).", "PBEsol+U single point, 2 runs (10 atoms, 16 k-points, spin-polarised): 10 s each on 4 vCPUs (Intel Xeon).", "PBEsol+U search for the lowest filling of the orbitals (10 atoms, 16 k-points, spin-polarised, light settings): 51 s on 4 vCPUs (Intel Xeon).", "r²SCAN single point with independent-particle optics, 2 runs (10 atoms, 192 k-points, spin-polarised): 35 s (1 k-point for the optics, 27 empty bands) and 2.5 min (49 empty bands, k·p interpolation between the k-points) on 16 vCPUs (Intel Xeon).", "Together these used 2.6 vCPU-hours."]}}